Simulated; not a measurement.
{"series": "A radical breaks one of a surface atom's bonds (the etchant: H; the surface: Si(111), with one X on each top Si atom; the site: 1; the bond: to *Si (a back bond); the atom's end groups: X; the atom's bonds to the solid: 3; the atom that the radical attacks: the reacting one)", "what_changes": "the halogen X", "about": "These values are gathered from the members' own records, and the series may have further members that aren't given here. A pair of members is compared in the methods that have both. The methods disagree on it if two put it in opposite orders, each by more than any stated margin, and it's otherwise too close to tell if one is within that margin. Signs are counted likewise. A percentage is null where the mean size is within the margin. Agreement between methods doesn't show that they're right.", "quantities": [{"quantity": "the barrier from the lowest earlier minimum on the surface to the saddle, in eV", "methods_and_checks": [{"for": ["F", "Cl"], "about": "Plane-wave PAW DFT on slabs in the DFT code, with no zero-point terms. A learned potential proposed the structures, r²SCAN+rVV10 converged them, and any other method is a single point on those. For five abstractions of H from silanes and germane by H or Br atoms in the gas, whose measured activation energies are 0.03 to 0.22 eV, r²SCAN+rVV10 and HSE06-D3(BJ) gave no barrier, and CCSD(T) on r²SCAN+rVV10's paths was 67% too low, so all missed our mark. The highest step of one atom's removal didn't predict the measured activation energies of eight whole etches of Si and SiO₂, and missed our mark. Three of those, all by halogens or their atoms, had a stage for which no path to a stable product was found, and the other five were off by 0.8 eV on average (about 80%). RPBE has no dispersion term, so can put a state that dispersion binds, as it does a large adsorbed molecule, far too high. The methods' agreement is therefore also counted without it. A value “on a cluster” is a hybrid's on the slab, corrected to the named method on a cluster that is cut from it, and so isn't independent of that hybrid's."}, {"for": ["Br"], "about": "Plane-wave PAW DFT on slabs in the DFT code, with no zero-point terms. A learned potential proposed the structures, r²SCAN+rVV10 converged them, and any other method is a single point on those. For five abstractions of H from silanes and germane by H or Br atoms in the gas, whose measured activation energies are 0.03 to 0.22 eV, r²SCAN+rVV10 and HSE06-D3(BJ) gave no barrier, and CCSD(T) on r²SCAN+rVV10's paths was 67% too low, so all missed our mark. The highest step of one atom's removal didn't predict the measured activation energies of eight whole etches of Si and SiO₂, and missed our mark. Three of those, all by halogens or their atoms, had a stage for which no path to a stable product was found, and the other five were off by 0.8 eV on average (about 80%). RPBE has no dispersion term, so can put a state that dispersion binds, as it does a large adsorbed molecule, far too high. The methods' agreement is therefore also counted without it."}], "members": [{"member": "F", "note": "Its own record lists a doubt. Its saddle is very loose, or another motion's. ", "r²SCAN+rVV10": 0.01, "CCSD(T) on a cluster": 0.04, "HSE06-D3(BJ)": 0.04, "rev-vdW-DF2": 0.02, "RPBE": 0.11, "ωB97M-V on a cluster": 0.06}, {"member": "Cl", "note": "Its own record lists a doubt. Its saddle is very loose, or another motion's. A search for the etchant's first reaction there has a record of its own.", "r²SCAN+rVV10": 0.22, "CCSD(T) on a cluster": 0.3, "HSE06-D3(BJ)": 0.28, "rev-vdW-DF2": 0.21, "RPBE": 0.41, "ωB97M-V on a cluster": 0.31}, {"member": "Br", "note": "No path was found. One of its states has partly filled levels, and so no true spin state. In r²SCAN+rVV10 a rough line to a product, with no converged saddle, rose by 0.32 eV."}], "agreement": {"margin": 0.03, "all methods but CCSD(T) on a cluster and RPBE and ωB97M-V on a cluster": {"on_each_member's_sign": {"agree": 1, "disagree": 0, "too_close_to_tell": 1}, "on_each_pair's_order": {"agree": 1, "disagree": 0}}, "all methods": {"on_each_member's_sign": {"agree": 1, "disagree": 0, "too_close_to_tell": 1}, "on_each_pair's_order": {"agree": 1, "disagree": 0}}, "HSE06-D3(BJ) against r²SCAN+rVV10": {"on_each_member's_sign": {"agree": 1, "disagree": 0, "too_close_to_tell": 1}, "on_each_pair's_order": {"agree": 1, "disagree": 0}, "mean_difference": 0.045, "mean_absolute_difference_as_percent_of_the_mean_size": 39.1, "mean_absolute_difference_in_changes_between_members_as_percent_of_their_mean_size": 14.3}, "rev-vdW-DF2 against r²SCAN+rVV10": {"on_each_member's_sign": {"agree": 1, "disagree": 0, "too_close_to_tell": 1}, "on_each_pair's_order": {"agree": 1, "disagree": 0}, "mean_difference": 0.0, "mean_absolute_difference_as_percent_of_the_mean_size": 8.7, "mean_absolute_difference_in_changes_between_members_as_percent_of_their_mean_size": 9.5}, "CCSD(T) on a cluster against r²SCAN+rVV10": {"on_each_member's_sign": {"agree": 1, "disagree": 0, "too_close_to_tell": 1}, "on_each_pair's_order": {"agree": 1, "disagree": 0}, "mean_difference": 0.055, "mean_absolute_difference_as_percent_of_the_mean_size": 47.8, "mean_absolute_difference_in_changes_between_members_as_percent_of_their_mean_size": 23.8}, "RPBE against r²SCAN+rVV10": {"on_each_member's_sign": {"agree": 1, "disagree": 0, "too_close_to_tell": 1}, "on_each_pair's_order": {"agree": 1, "disagree": 0}, "mean_difference": 0.145, "mean_absolute_difference_as_percent_of_the_mean_size": 126.1, "mean_absolute_difference_in_changes_between_members_as_percent_of_their_mean_size": 42.9}, "ωB97M-V on a cluster against r²SCAN+rVV10": {"on_each_member's_sign": {"agree": 1, "disagree": 0, "too_close_to_tell": 1}, "on_each_pair's_order": {"agree": 1, "disagree": 0}, "mean_difference": 0.07, "mean_absolute_difference_as_percent_of_the_mean_size": 60.9, "mean_absolute_difference_in_changes_between_members_as_percent_of_their_mean_size": 19.0}}}, {"quantity": "the largest rise on the whole way from the reactants to the products, any desorption included, in eV", "methods_and_checks": [{"for": ["F", "Cl"], "about": "Plane-wave PAW DFT on slabs in the DFT code, with no zero-point terms. A learned potential proposed the structures, r²SCAN+rVV10 converged them, and any other method is a single point on those. For five abstractions of H from silanes and germane by H or Br atoms in the gas, whose measured activation energies are 0.03 to 0.22 eV, r²SCAN+rVV10 and HSE06-D3(BJ) gave no barrier, and CCSD(T) on r²SCAN+rVV10's paths was 67% too low, so all missed our mark. The highest step of one atom's removal didn't predict the measured activation energies of eight whole etches of Si and SiO₂, and missed our mark. Three of those, all by halogens or their atoms, had a stage for which no path to a stable product was found, and the other five were off by 0.8 eV on average (about 80%). RPBE has no dispersion term, so can put a state that dispersion binds, as it does a large adsorbed molecule, far too high. The methods' agreement is therefore also counted without it. A value “on a cluster” is a hybrid's on the slab, corrected to the named method on a cluster that is cut from it, and so isn't independent of that hybrid's."}, {"for": ["Br"], "about": "Plane-wave PAW DFT on slabs in the DFT code, with no zero-point terms. A learned potential proposed the structures, r²SCAN+rVV10 converged them, and any other method is a single point on those. For five abstractions of H from silanes and germane by H or Br atoms in the gas, whose measured activation energies are 0.03 to 0.22 eV, r²SCAN+rVV10 and HSE06-D3(BJ) gave no barrier, and CCSD(T) on r²SCAN+rVV10's paths was 67% too low, so all missed our mark. The highest step of one atom's removal didn't predict the measured activation energies of eight whole etches of Si and SiO₂, and missed our mark. Three of those, all by halogens or their atoms, had a stage for which no path to a stable product was found, and the other five were off by 0.8 eV on average (about 80%). RPBE has no dispersion term, so can put a state that dispersion binds, as it does a large adsorbed molecule, far too high. The methods' agreement is therefore also counted without it."}], "members": [{"member": "F", "note": "Its own record lists a doubt. Its saddle is very loose, or another motion's.", "r²SCAN+rVV10": 0.01, "CCSD(T) on a cluster": 0.04, "HSE06-D3(BJ)": 0.04, "rev-vdW-DF2": 0.02, "RPBE": 0.14, "ωB97M-V on a cluster": 0.07}, {"member": "Cl", "note": "Its own record lists a doubt. Its saddle is very loose, or another motion's. A search for the etchant's first reaction there has a record of its own.", "r²SCAN+rVV10": 0.22, "CCSD(T) on a cluster": 0.3, "HSE06-D3(BJ)": 0.28, "rev-vdW-DF2": 0.21, "RPBE": 0.49, "ωB97M-V on a cluster": 0.33}, {"member": "Br", "note": "No path was found. One of its states has partly filled levels, and so no true spin state. In r²SCAN+rVV10 a rough line to a product, with no converged saddle, rose by 0.32 eV, before any desorption."}], "agreement": {"margin": 0.03, "all methods but CCSD(T) on a cluster and RPBE and ωB97M-V on a cluster": {"on_each_member's_sign": {"agree": 1, "disagree": 0, "too_close_to_tell": 1}, "on_each_pair's_order": {"agree": 1, "disagree": 0}}, "all methods": {"on_each_member's_sign": {"agree": 1, "disagree": 0, "too_close_to_tell": 1}, "on_each_pair's_order": {"agree": 1, "disagree": 0}}, "HSE06-D3(BJ) against r²SCAN+rVV10": {"on_each_member's_sign": {"agree": 1, "disagree": 0, "too_close_to_tell": 1}, "on_each_pair's_order": {"agree": 1, "disagree": 0}, "mean_difference": 0.045, "mean_absolute_difference_as_percent_of_the_mean_size": 39.1, "mean_absolute_difference_in_changes_between_members_as_percent_of_their_mean_size": 14.3}, "rev-vdW-DF2 against r²SCAN+rVV10": {"on_each_member's_sign": {"agree": 1, "disagree": 0, "too_close_to_tell": 1}, "on_each_pair's_order": {"agree": 1, "disagree": 0}, "mean_difference": 0.0, "mean_absolute_difference_as_percent_of_the_mean_size": 8.7, "mean_absolute_difference_in_changes_between_members_as_percent_of_their_mean_size": 9.5}, "CCSD(T) on a cluster against r²SCAN+rVV10": {"on_each_member's_sign": {"agree": 1, "disagree": 0, "too_close_to_tell": 1}, "on_each_pair's_order": {"agree": 1, "disagree": 0}, "mean_difference": 0.055, "mean_absolute_difference_as_percent_of_the_mean_size": 47.8, "mean_absolute_difference_in_changes_between_members_as_percent_of_their_mean_size": 23.8}, "RPBE against r²SCAN+rVV10": {"on_each_member's_sign": {"agree": 1, "disagree": 0, "too_close_to_tell": 1}, "on_each_pair's_order": {"agree": 1, "disagree": 0}, "mean_difference": 0.2, "mean_absolute_difference_as_percent_of_the_mean_size": 173.9, "mean_absolute_difference_in_changes_between_members_as_percent_of_their_mean_size": 66.7}, "ωB97M-V on a cluster against r²SCAN+rVV10": {"on_each_member's_sign": {"agree": 1, "disagree": 0, "too_close_to_tell": 1}, "on_each_pair's_order": {"agree": 1, "disagree": 0}, "mean_difference": 0.085, "mean_absolute_difference_as_percent_of_the_mean_size": 73.9, "mean_absolute_difference_in_changes_between_members_as_percent_of_their_mean_size": 23.8}}}, {"quantity": "the saddle's energy from the gas, in eV", "methods_and_checks": [{"for": ["F", "Cl"], "about": "Plane-wave PAW DFT on slabs in the DFT code, with no zero-point terms. A learned potential proposed the structures, r²SCAN+rVV10 converged them, and any other method is a single point on those. For five abstractions of H from silanes and germane by H or Br atoms in the gas, whose measured activation energies are 0.03 to 0.22 eV, r²SCAN+rVV10 and HSE06-D3(BJ) gave no barrier, and CCSD(T) on r²SCAN+rVV10's paths was 67% too low, so all missed our mark. The highest step of one atom's removal didn't predict the measured activation energies of eight whole etches of Si and SiO₂, and missed our mark. Three of those, all by halogens or their atoms, had a stage for which no path to a stable product was found, and the other five were off by 0.8 eV on average (about 80%). RPBE has no dispersion term, so can put a state that dispersion binds, as it does a large adsorbed molecule, far too high. The methods' agreement is therefore also counted without it. A value “on a cluster” is a hybrid's on the slab, corrected to the named method on a cluster that is cut from it, and so isn't independent of that hybrid's."}, {"for": ["Br"], "about": "Plane-wave PAW DFT on slabs in the DFT code, with no zero-point terms. A learned potential proposed the structures, r²SCAN+rVV10 converged them, and any other method is a single point on those. For five abstractions of H from silanes and germane by H or Br atoms in the gas, whose measured activation energies are 0.03 to 0.22 eV, r²SCAN+rVV10 and HSE06-D3(BJ) gave no barrier, and CCSD(T) on r²SCAN+rVV10's paths was 67% too low, so all missed our mark. The highest step of one atom's removal didn't predict the measured activation energies of eight whole etches of Si and SiO₂, and missed our mark. Three of those, all by halogens or their atoms, had a stage for which no path to a stable product was found, and the other five were off by 0.8 eV on average (about 80%). RPBE has no dispersion term, so can put a state that dispersion binds, as it does a large adsorbed molecule, far too high. The methods' agreement is therefore also counted without it."}], "members": [{"member": "F", "note": "Its own record lists a doubt. Its saddle is very loose, or another motion's.", "r²SCAN+rVV10": -0.04, "CCSD(T) on a cluster": 0.03, "HSE06-D3(BJ)": 0.02, "rev-vdW-DF2": -0.03, "RPBE": 0.14, "ωB97M-V on a cluster": 0.07}, {"member": "Cl", "note": "Its own record lists a doubt. Its saddle is very loose, or another motion's. A search for the etchant's first reaction there has a record of its own.", "r²SCAN+rVV10": 0.17, "CCSD(T) on a cluster": 0.29, "HSE06-D3(BJ)": 0.27, "rev-vdW-DF2": 0.15, "RPBE": 0.49, "ωB97M-V on a cluster": 0.33}, {"member": "Br", "note": "No path was found. One of its states has partly filled levels, and so no true spin state. In r²SCAN+rVV10 a rough line to a product, with no converged saddle, had its top at +0.24 eV."}], "agreement": {"margin": 0.03, "all methods but CCSD(T) on a cluster and RPBE and ωB97M-V on a cluster": {"on_each_member's_sign": {"agree": 1, "disagree": 0, "too_close_to_tell": 1}, "on_each_pair's_order": {"agree": 1, "disagree": 0}}, "all methods": {"on_each_member's_sign": {"agree": 1, "disagree": 1}, "on_each_pair's_order": {"agree": 1, "disagree": 0}}, "HSE06-D3(BJ) against r²SCAN+rVV10": {"on_each_member's_sign": {"agree": 1, "disagree": 0, "too_close_to_tell": 1}, "on_each_pair's_order": {"agree": 1, "disagree": 0}, "mean_difference": 0.08, "mean_absolute_difference_as_percent_of_the_mean_size": 76.2, "mean_absolute_difference_in_changes_between_members_as_percent_of_their_mean_size": 19.0}, "rev-vdW-DF2 against r²SCAN+rVV10": {"on_each_member's_sign": {"agree": 1, "disagree": 0, "too_close_to_tell": 1}, "on_each_pair's_order": {"agree": 1, "disagree": 0}, "mean_difference": -0.005, "mean_absolute_difference_as_percent_of_the_mean_size": 14.3, "mean_absolute_difference_in_changes_between_members_as_percent_of_their_mean_size": 14.3}, "CCSD(T) on a cluster against r²SCAN+rVV10": {"on_each_member's_sign": {"agree": 1, "disagree": 0, "too_close_to_tell": 1}, "on_each_pair's_order": {"agree": 1, "disagree": 0}, "mean_difference": 0.095, "mean_absolute_difference_as_percent_of_the_mean_size": 90.5, "mean_absolute_difference_in_changes_between_members_as_percent_of_their_mean_size": 23.8}, "RPBE against r²SCAN+rVV10": {"on_each_member's_sign": {"agree": 1, "disagree": 1}, "on_each_pair's_order": {"agree": 1, "disagree": 0}, "mean_difference": 0.25, "mean_absolute_difference_as_percent_of_the_mean_size": 238.1, "mean_absolute_difference_in_changes_between_members_as_percent_of_their_mean_size": 66.7}, "ωB97M-V on a cluster against r²SCAN+rVV10": {"on_each_member's_sign": {"agree": 1, "disagree": 1}, "on_each_pair's_order": {"agree": 1, "disagree": 0}, "mean_difference": 0.135, "mean_absolute_difference_as_percent_of_the_mean_size": 128.6, "mean_absolute_difference_in_changes_between_members_as_percent_of_their_mean_size": 23.8}}}, {"quantity": "the adsorption energy, in eV", "methods_and_checks": ["Plane-wave PAW DFT on slabs in the DFT code, with no zero-point terms. A learned potential proposed the structures, r²SCAN+rVV10 converged them, and any other method is a single point on those. For five abstractions of H from silanes and germane by H or Br atoms in the gas, whose measured activation energies are 0.03 to 0.22 eV, r²SCAN+rVV10 and HSE06-D3(BJ) gave no barrier, and CCSD(T) on r²SCAN+rVV10's paths was 67% too low, so all missed our mark. The highest step of one atom's removal didn't predict the measured activation energies of eight whole etches of Si and SiO₂, and missed our mark. Three of those, all by halogens or their atoms, had a stage for which no path to a stable product was found, and the other five were off by 0.8 eV on average (about 80%). RPBE has no dispersion term, so can put a state that dispersion binds, as it does a large adsorbed molecule, far too high. The methods' agreement is therefore also counted without it. A value “on a cluster” is a hybrid's on the slab, corrected to the named method on a cluster that is cut from it, and so isn't independent of that hybrid's."], "members": [{"member": "F", "note": "Its own record lists a doubt.", "r²SCAN+rVV10": -0.04, "CCSD(T) on a cluster": -0.01, "HSE06-D3(BJ)": -0.01, "rev-vdW-DF2": -0.05, "RPBE": 0.03, "ωB97M-V on a cluster": 0.01}, {"member": "Cl", "note": "Its own record lists a doubt. A search for the etchant's first reaction there has a record of its own.", "r²SCAN+rVV10": -0.05, "CCSD(T) on a cluster": -0.01, "HSE06-D3(BJ)": -0.01, "rev-vdW-DF2": -0.06, "RPBE": 0.07, "ωB97M-V on a cluster": 0.02}], "agreement": {"margin": 0.03, "all methods but CCSD(T) on a cluster and RPBE and ωB97M-V on a cluster": {"on_each_member's_sign": {"agree": 0, "disagree": 0, "too_close_to_tell": 2}, "on_each_pair's_order": {"agree": 0, "disagree": 0, "too_close_to_tell": 1}}, "all methods": {"on_each_member's_sign": {"agree": 0, "disagree": 1, "too_close_to_tell": 1}, "on_each_pair's_order": {"agree": 0, "disagree": 0, "too_close_to_tell": 1}}, "HSE06-D3(BJ) against r²SCAN+rVV10": {"on_each_member's_sign": {"agree": 0, "disagree": 0, "too_close_to_tell": 2}, "on_each_pair's_order": {"agree": 0, "disagree": 0, "too_close_to_tell": 1}, "mean_difference": 0.035, "mean_absolute_difference_as_percent_of_the_mean_size": 77.8, "mean_absolute_difference_in_changes_between_members_as_percent_of_their_mean_size": null}, "rev-vdW-DF2 against r²SCAN+rVV10": {"on_each_member's_sign": {"agree": 2, "disagree": 0}, "on_each_pair's_order": {"agree": 0, "disagree": 0, "too_close_to_tell": 1}, "mean_difference": -0.01, "mean_absolute_difference_as_percent_of_the_mean_size": 22.2, "mean_absolute_difference_in_changes_between_members_as_percent_of_their_mean_size": null}, "CCSD(T) on a cluster against r²SCAN+rVV10": {"on_each_member's_sign": {"agree": 0, "disagree": 0, "too_close_to_tell": 2}, "on_each_pair's_order": {"agree": 0, "disagree": 0, "too_close_to_tell": 1}, "mean_difference": 0.035, "mean_absolute_difference_as_percent_of_the_mean_size": 77.8, "mean_absolute_difference_in_changes_between_members_as_percent_of_their_mean_size": null}, "RPBE against r²SCAN+rVV10": {"on_each_member's_sign": {"agree": 0, "disagree": 1, "too_close_to_tell": 1}, "on_each_pair's_order": {"agree": 0, "disagree": 0, "too_close_to_tell": 1}, "mean_difference": 0.095, "mean_absolute_difference_as_percent_of_the_mean_size": 211.1, "mean_absolute_difference_in_changes_between_members_as_percent_of_their_mean_size": null}, "ωB97M-V on a cluster against r²SCAN+rVV10": {"on_each_member's_sign": {"agree": 0, "disagree": 0, "too_close_to_tell": 2}, "on_each_pair's_order": {"agree": 0, "disagree": 0, "too_close_to_tell": 1}, "mean_difference": 0.06, "mean_absolute_difference_as_percent_of_the_mean_size": 133.3, "mean_absolute_difference_in_changes_between_members_as_percent_of_their_mean_size": null}}}, {"quantity": "the reaction energy, in eV", "methods_and_checks": [{"for": ["F", "Cl"], "about": "Plane-wave PAW DFT on slabs in the DFT code, with no zero-point terms. A learned potential proposed the structures, r²SCAN+rVV10 converged them, and any other method is a single point on those. For five abstractions of H from silanes and germane by H or Br atoms in the gas, whose measured activation energies are 0.03 to 0.22 eV, r²SCAN+rVV10 and HSE06-D3(BJ) gave no barrier, and CCSD(T) on r²SCAN+rVV10's paths was 67% too low, so all missed our mark. The highest step of one atom's removal didn't predict the measured activation energies of eight whole etches of Si and SiO₂, and missed our mark. Three of those, all by halogens or their atoms, had a stage for which no path to a stable product was found, and the other five were off by 0.8 eV on average (about 80%). RPBE has no dispersion term, so can put a state that dispersion binds, as it does a large adsorbed molecule, far too high. The methods' agreement is therefore also counted without it. A value “on a cluster” is a hybrid's on the slab, corrected to the named method on a cluster that is cut from it, and so isn't independent of that hybrid's."}, {"for": ["Br"], "about": "Plane-wave PAW DFT on slabs in the DFT code, with no zero-point terms. A learned potential proposed the structures, r²SCAN+rVV10 converged them, and any other method is a single point on those. For five abstractions of H from silanes and germane by H or Br atoms in the gas, whose measured activation energies are 0.03 to 0.22 eV, r²SCAN+rVV10 and HSE06-D3(BJ) gave no barrier, and CCSD(T) on r²SCAN+rVV10's paths was 67% too low, so all missed our mark. The highest step of one atom's removal didn't predict the measured activation energies of eight whole etches of Si and SiO₂, and missed our mark. Three of those, all by halogens or their atoms, had a stage for which no path to a stable product was found, and the other five were off by 0.8 eV on average (about 80%). RPBE has no dispersion term, so can put a state that dispersion binds, as it does a large adsorbed molecule, far too high. The methods' agreement is therefore also counted without it."}], "members": [{"member": "F", "note": "Its own record lists a doubt.", "r²SCAN+rVV10": -0.96, "CCSD(T) on a cluster": -0.82, "HSE06-D3(BJ)": -0.83, "ωB97M-V on a cluster": -0.89}, {"member": "Cl", "note": "Its own record lists a doubt. A search for the etchant's first reaction there has a record of its own.", "CCSD(T) on a cluster": -0.46, "HSE06-D3(BJ)": -0.51, "rev-vdW-DF2": -0.7, "RPBE": -0.31, "ωB97M-V on a cluster": -0.54}, {"member": "Br", "note": "Its own record lists a doubt. One of its states has partly filled levels, and so no true spin state. It ends as Si46–H73–Si45, with the radical bridging the two atoms whose bond has parted.", "HSE06-D3(BJ)": -0.41, "rev-vdW-DF2": -0.72, "RPBE": -0.43}]}]}